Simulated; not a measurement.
{"fragment": "CH3", "formula": "CH3", "covered_by": "CH3*, 6 in the cell, or 3.8 a nm²", "face": "PtSi(011)", "about": "Part of a network of reactions for the thermal atomic layer deposition of PtSi on itself. The slab was cut from the crystal at rev-vdW-DF2's lattice (a = 5.657, b = 3.626, c = 5.967 Å), and is 8.2 Å thick, with its lowest 50% of atoms held and Si outermost. In rev-vdW-DF2 it had the lowest surface energy of 37 endings of 9 low-index faces that aren't polar, each in its smallest cell, at chemical potentials midway between those of the film's equilibria with its two neighbouring solids. In rev-vdW-DF2's tests of this slab with Cl, CO and an adatom, a finer k-mesh than the energies' moved an energy of adsorption by up to 0.02 eV (1.4%), and more held layers by 0.11 eV (9.7%), where the percentages are of those energies' mean size.", "method": "Plane-wave PAW DFT in our DFT code. rev-vdW-DF2 made the structures and vibrations, from starts that learned potentials proposed, and r²SCAN+rVV10, optB88-vdW and RPBE are single points on those structures. optB88-vdW is close kin to rev-vdW-DF2, so their agreement shows little. RPBE has no dispersion, so it binds large fragments too weakly, to the slab and to each other. A star marks what is adsorbed. Energies are electronic, with no zero-point energy unless they say so. PET-MAD ran with D3 dispersion. The slab is Pt48Si48, with its lowest 48 atoms held, in a cell of 1.58 nm² by 25 Å, with a dipole correction. Its k-mesh is 2×2 shifted for structures and 2×2 shifted for energies, which are extrapolated from a Gaussian smearing of 0.2 eV. Each energy had a search for lower electronic states. rev-vdW-DF2's also tested for a magnet, and the other methods have spin only where it found one. In a bond or a structure the slab's atoms are marked (s) and the layer's (l), and z is from the slab's highest atom under the layer alone. Atoms count as bonded within 1.22 times the sum of their covalent radii plus 0.1 Å, and hollows of different stacking aren't told apart. Wavenumbers are with the slab held still, so by the reduced mass the stretch of a bond to one of its atoms is too low, by up to about half where that atom is much the lighter. The layer is held still too, so the stretch of a heavy atom's bond to one of its light atoms can be several times too low. The layer's copies are spectators, and whatever the equation names is added to them. Every structure has that same count, which stay whole on the slab but are arranged anew, and its energy is taken against the layer alone, as its own search arranged it, which needn't be the lowest way. What is added can squeeze the spectators into the rest of a small cell, which can cost more than on a wide face at this coverage. Only a metal atom that is added, bare or in a complex, may bond to spectators, and not if one of its ligands is their like. Any other bond to one counts as another species, and so as another step. Whether such a layer would form, or last at a process's temperature, isn't tested here.", "the_layer_alone_in_rev-vdW-DF2": {"copies_by_their_bonds": {"C to 1 Si": 6}}, "known_errors": ["Against 9 binding energies of H, O and small molecules on Ru, Rh and Ir, derived from measurements, the mean absolute error was 0.33 eV (29% of the mean size) in rev-vdW-DF2, 0.49 (43%) in r²SCAN+rVV10, 0.33 (29%) in optB88-vdW and 0.29 (25%) in RPBE. In rev-vdW-DF2, all of them were too strong. RPBE's error is mostly that of NH₃ and two alkanes, which it binds too weakly or not at all. In rev-vdW-DF2, 7 differences between them of over 0.2 eV (0.61 on average) were 25% off, and 100% had the right sign. So rev-vdW-DF2 missed our pass mark (0.2 eV and 25%, with differences under 50% off and 85% right in sign). Trends between faces are barely tested. No measured case had a halogen, a precursor or a large ligand, or was on Mo or a compound.", "That check is of clean faces. Among spectators only two values were checked, water's binding among O on Ru and CO's barrier to burning among O on Rh (with 0.44 of a layer, against the measured 0.5), and the mean absolute error was 0.18 eV (20% of the mean size) in rev-vdW-DF2, 0.33 (37%) in r²SCAN+rVV10, 0.18 (21%) in optB88-vdW and 0.27 (30%) in RPBE. These are too few for a pass.", "A lower arrangement may exist. A fragment that is no step's reactant has seldom had such a start.", "Of 161 random states and tops on covered faces, a search twice as long from another seed found one lower by over 0.1 eV for 29 (18%), by 1.12 eV at most, and only a higher one for 25. It found one for 1 of the 2 that had none.", "In 14 random cases with no spin in the narrower cells, VASP's r²SCAN+rVV10 gave the saddles' heights over their two ends within 0.008 eV of this program's on average (1.0% of their mean size), and 0.04 eV at worst."], "search": "The learned potential PET-MAD relaxed 60 starts, and then 32 changes to the lowest. Some were set aside, as a spectator broke up (6 starts); a spectator rose out of contact with the slab (3 starts). Another learned potential relaxed the lowest again. DFT relaxed 3 of the proposed structures.", "reaction": "CH3(g) → CH3*", "its_energy_eV": {"covered": {"rev-vdW-DF2": -2.93, "r²SCAN+rVV10": -2.96, "optB88-vdW": -2.9, "RPBE": -2.5, "range": "0.46 eV, 16% of their mean size (0.06 eV without RPBE)", "signs": "agree"}, "clean": {"rev-vdW-DF2": -3.03, "r²SCAN+rVV10": -3.08, "optB88-vdW": -2.99, "RPBE": -2.65}}, "rise_from_the_clean_face_eV": {"rev-vdW-DF2": 0.1, "r²SCAN+rVV10": 0.12, "optB88-vdW": 0.09, "RPBE": 0.15, "range": "0.06 eV, 52% of their mean size (0.03 eV without RPBE)", "signs": "agree"}, "in_rev-vdW-DF2": {"bonded": "C to 1 Si", "bonded_on_the_clean_face": "C to 1 Si", "bonds_to_the_slab_Å": {"C1–Si(s)": [1.89]}, "own_bonds_Å": {"C1–H2": 1.1, "C1–H3": 1.1, "C1–H4": 1.1}, "bader_charge_e": -0.64, "bader_charges_e": {"C1": -0.7, "H2": 0.03, "H3": 0.02, "H4": 0.02}, "work_function_eV": {"the_layer_alone": 4.23, "with_it": 4.12}, "to_the_nearest_spectators_Å": ["H3–H(l) 2.52", "H2–H(l) 3.68", "H2–H(l) 3.91"], "structure_Å": "C1 0.00 0.00 1.81; H2 0.91 -0.61 1.94; H3 0.14 0.96 2.33; H4 -0.85 -0.53 2.27; Si(s) -0.33 0.28 -0.02; H(l) -0.48 3.39 2.10; H(l) 4.13 -2.32 2.42; H(l) 0.60 -4.51 1.90"}, "run_times": ["a search for a fragment's layers with the learned potential PET-MAD (176 atoms): 6,573 s on 16 vCPUs (AMD EPYC).", "anneals by molecular dynamics, and relaxations with a learned potential, and not DFT (120 atoms): 118 s on one shared H100.", "relaxations with a learned potential, and not DFT, 2 runs (120 to 124 atoms): 1 s each on one shared H100.", "rev-vdW-DF2 relaxation of a slab in our DFT code, 7 runs (120 to 124 atoms): 216 to 618 s each on 16 vCPUs (AMD EPYC, Intel Xeon).", "rev-vdW-DF2 single point on a slab in our DFT code, with a search for lower electronic states, 3 runs (120 to 124 atoms): 105 to 474 s each on 16 vCPUs (AMD EPYC, Intel Xeon).", "a search for a fragment's poses with the learned potential PET-MAD (100 atoms): 195 s on 16 vCPUs (Intel Xeon).", "a search for a fragment's poses among spectators with the learned potential PET-MAD (124 atoms): 276 s on 16 vCPUs (Intel Xeon).", "r²SCAN+rVV10 single point on a slab in our DFT code, with a search for lower electronic states, 2 runs (120 to 124 atoms): 239 to 450 s each on 16 vCPUs (AMD EPYC, Intel Xeon).", "optB88-vdW single point on a slab in our DFT code, with a search for lower electronic states, 2 runs (120 to 124 atoms): 66 to 70 s each on 16 vCPUs (AMD EPYC, Intel Xeon).", "RPBE single point on a slab in our DFT code, with a search for lower electronic states, 2 runs (120 to 124 atoms): 45 to 75 s each on 16 vCPUs (AMD EPYC, Intel Xeon).", "rev-vdW-DF2 force constants of an adsorbate by finite differences in our DFT code (124 atoms): 516 s on 16 vCPUs (AMD EPYC)."]}